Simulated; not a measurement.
{"material": "amorphous Hf₆₈Te₃₂ oxide", "family": "optical oxide films and glasses", "design": {"base": "Hf", "second": "Te", "second_percent": 32, "third": null, "third_percent": 0, "fourth": null, "fourth_percent": 0}, "nominal_atomic_percent": {"Hf": 22.67, "O": 66.67, "Te": 10.67}, "method": "One cell of this glass, which learned potentials quenched from the melt and DFT then relaxed. One cell's values scatter about the glass's. Springs kept the hot anions from pairing. So fast a quench leaves more disorder than a real glass has, and the composition may really crystallise or unmix. VASP then calculated the cells in r²SCAN+rVV10 at one k-point, without spin. A cell counts as relaxed if no force is over 0.15 eV/Å. A learned potential proposes how the ions follow a strain or a field, and directions in which it slides are pinned. That can leave one cell's modulus a fifth too high. The moduli are Voigt's averages, an upper bound. Neighbours are counted within 1.32 times the cation's usual distance to its three nearest anions, and their means are over the cations. The mean bond length averages each kind of bond's median. The formation energy is from the elements' crystals and molecules, whose runs had their own cutoff and k-meshes, with no correction. The electrons' responses are plain r²SCAN's. The spectrum is of independent electrons on a finer mesh, with the empty bands raised by HSE06's shift. Tauc's line is fitted where α is 30,000 to 200,000 per cm, and no gap is given where it ends well below the cells' lowest transitions. The index is at 633 nm, from ε∞ in a finite field, with that spectrum's dispersion.", "check_against_measurements": {"summary": "Against measurements on dense films and bulk glasses of oxides and oxynitrides, this method's mean error, and its root-mean-square error in a change, were: density 1% low and 5% (45 cases); Young's modulus 18% low and 21% (29 cases); index 1% high and 3% (34 cases); dielectric constant κ 3% low and 37% (76 cases); Tauc gap 13% low and 23% (31 cases, and 1 with no value). Over amorphous materials of all sorts, they were 1% high and 2% for 50 bond lengths, and 1% high and 13% for 53 coordination numbers. No formation energy or thermal conductivity was compared.", "properties": {"density": {"bar": "met", "least_change_taken_as_resolved": "12%"}, "Young's modulus": {"bar": "missed, with an error in a change of 21% (23% among films), against a bar of 11% and 64% for predicting no change", "least_change_taken_as_resolved": "26%"}, "refractive index": {"bar": "missed, with an error in a change of 4.1% among films, against a bar of 3.5% and 19% for predicting no change", "least_change_taken_as_resolved": "7%"}, "dielectric constant κ": {"bar": "missed, with an error in a change of 37% (45% among films), against a bar of 15% and 90% for predicting no change", "least_change_taken_as_resolved": "57%"}, "Tauc gap": {"bar": "missed, with an error in a change of 23%, against a bar of 9% and 39% for predicting no change", "least_change_taken_as_resolved": "26%"}, "mean bond length": {"bar": "missed, with an error in a change of 2.7% among films, against a bar of 2% and 22% for predicting no change", "least_change_taken_as_resolved": "4%"}, "mean coordination number": {"bar": "missed, with an error in a change of 13% (15% among films), against a bar of 10% and 69% for predicting no change", "least_change_taken_as_resolved": "17%"}}}, "atoms_in_the_cell": {"Hf": 23, "O": 68, "Te": 11}, "density_g_per_cm3": 7.829, "youngs_modulus_gpa": 94.815, "mean_coordination": 5.618, "mean_bond_length_angstrom": 2.062, "formation_energy_ev_per_atom": -2.859, "bulk_modulus_gpa": 82.176, "shear_modulus_gpa": 36.253, "failures": [], "structure_from_the_learned_potential": {"cubic_cell_side_angstrom": 11.194, "positions_angstrom": {"Hf": [[0.456, 0.59, 0.346], [9.266, 0.885, 3.786], [10.328, 10.613, 8.792], [2.745, 6.525, 0.596], [3.469, 1.712, 1.685], [5.232, 4.828, 2.15], [6.464, 1.004, 0.966], [6.147, 11.149, 4.027], [5.423, 7.424, 4.382], [7.398, 1.251, 6.748], [2.376, 0.393, 4.745], [1.331, 8.309, 9.069], [3.494, 2.576, 7.495], [1.682, 9.295, 1.952], [7.67, 5.76, 10.306], [10.341, 8.135, 0.791], [0.353, 2.81, 2.556], [4.376, 9.758, 6.789], [5.608, 3.508, 5.119], [8.45, 2.27, 10.061], [2.835, 4.71, 4.198], [8.381, 4.018, 2.175], [6.923, 8.306, 1.894]], "O": [[8.168, 5.832, 8.289], [3.154, 7.109, 9.788], [2.647, 8.182, 7.44], [2.555, 1.699, 9.355], [6.666, 1.776, 4.864], [9.394, 5.638, 2.991], [7.656, 8.381, 8.376], [5.567, 6.899, 2.291], [4.5, 0.828, 11.06], [6.92, 4.652, 6.122], [7.137, 0.767, 10.267], [4.901, 5.508, 4.465], [6.313, 10.592, 6.703], [11.097, 0.791, 7.599], [4.827, 8.872, 8.607], [4.96, 0.613, 2.483], [2.314, 11.113, 1.076], [7.164, 5.222, 1.029], [1.676, 3.799, 7.768], [10.981, 8.921, 7.98], [5.243, 2.866, 1.083], [8.897, 8.298, 2.246], [0.93, 10.404, 9.809], [9.211, 9.638, 10.347], [6.738, 3.982, 3.321], [10.163, 1.16, 10.214], [8.074, 10.73, 4.861], [3.207, 8.241, 1.437], [7.454, 7.263, 4.073], [3.212, 5.647, 2.455], [0.347, 7.782, 2.314], [7.616, 0.555, 2.613], [2.091, 6.009, 5.791], [7.576, 7.799, 11.11], [6.636, 3.912, 9.915], [2.046, 1.662, 6.269], [8.558, 10.808, 7.663], [9.556, 2.845, 3.423], [9.168, 1.721, 5.753], [9.834, 6.336, 11.018], [5.847, 6.522, 9.77], [1.78, 9.806, 3.876], [0.793, 6.379, 8.493], [10.364, 3.839, 1.182], [9.322, 6.208, 5.817], [4.139, 4.365, 8.559], [11.123, 9.969, 1.04], [1.022, 3.989, 4.015], [4.117, 3.338, 3.251], [7.932, 2.47, 0.88], [4.321, 11.139, 5.086], [1.503, 2.369, 0.878], [5.902, 8.257, 6.191], [3.672, 3.67, 5.787], [1.018, 7.848, 10.979], [9.089, 4.184, 10.165], [6.653, 10.012, 0.835], [5.5, 2.331, 6.972], [4.272, 5.062, 0.194], [10.691, 0.987, 2.143], [8.158, 2.469, 8.093], [4.127, 0.276, 7.984], [0.099, 0.805, 4.754], [2.223, 10.207, 6.332], [1.167, 5.365, 0.763], [5.901, 9.239, 3.422], [3.632, 8.278, 5.082], [2.152, 1.63, 3.218]], "Te": [[7.75, 9.196, 6.662], [11.141, 2.015, 6.241], [0.802, 5.236, 7.003], [10.967, 4.755, 10.788], [1.815, 8.466, 5.634], [7.3, 9.483, 10.081], [3.337, 0.03, 9.751], [8.615, 4.737, 6.882], [4.803, 3.581, 10.202], [9.351, 7.155, 4.032], [4.568, 6.932, 8.495]]}}, "structure_relaxed_by_dft": {"cubic_cell_side_angstrom": 11.185, "positions_angstrom": {"Hf": [[0.448, 0.596, 0.328], [9.221, 0.857, 3.767], [10.324, 10.585, 8.766], [2.772, 6.544, 0.604], [3.475, 1.724, 1.678], [5.237, 4.818, 2.149], [6.455, 0.997, 0.956], [6.126, 11.121, 4.027], [5.35, 7.438, 4.331], [7.365, 1.266, 6.795], [2.353, 0.418, 4.77], [1.354, 8.293, 9.068], [3.475, 2.584, 7.494], [1.687, 9.323, 1.96], [7.692, 5.749, 10.307], [10.361, 8.116, 0.799], [0.35, 2.734, 2.629], [4.363, 9.754, 6.776], [5.609, 3.495, 5.108], [8.44, 2.263, 10.058], [2.834, 4.722, 4.207], [8.39, 4.009, 2.187], [6.923, 8.279, 1.89]], "O": [[8.177, 5.804, 8.295], [3.191, 7.122, 9.78], [2.659, 8.195, 7.423], [2.543, 1.661, 9.372], [6.672, 1.747, 4.889], [9.377, 5.634, 3.033], [7.633, 8.384, 8.348], [5.538, 6.888, 2.263], [4.501, 0.844, 11.057], [6.896, 4.638, 6.146], [7.112, 0.777, 10.228], [4.907, 5.491, 4.443], [6.31, 10.592, 6.661], [11.088, 0.72, 7.518], [4.837, 8.847, 8.572], [4.949, 0.623, 2.482], [2.316, 11.115, 1.03], [7.184, 5.227, 1.045], [1.704, 3.827, 7.782], [10.996, 8.897, 7.963], [5.246, 2.87, 1.081], [8.909, 8.284, 2.233], [0.939, 10.394, 9.793], [9.195, 9.62, 10.319], [6.734, 3.952, 3.322], [10.147, 1.141, 10.169], [8.074, 10.621, 4.786], [3.217, 8.262, 1.458], [7.411, 7.283, 3.993], [3.211, 5.651, 2.458], [0.381, 7.784, 2.322], [7.575, 0.58, 2.617], [2.103, 5.998, 5.805], [7.578, 7.786, 11.093], [6.638, 3.912, 9.929], [2.014, 1.688, 6.284], [8.53, 10.796, 7.667], [9.53, 2.829, 3.443], [9.146, 1.651, 5.754], [9.868, 6.313, 11.018], [5.859, 6.523, 9.764], [1.729, 9.831, 3.893], [0.83, 6.37, 8.493], [10.392, 3.845, 1.24], [9.198, 6.258, 5.816], [4.153, 4.371, 8.568], [11.128, 9.954, 1.005], [1.038, 3.943, 4.064], [4.1, 3.331, 3.243], [7.93, 2.46, 0.882], [4.298, 11.137, 5.086], [1.473, 2.37, 0.907], [5.883, 8.288, 6.12], [3.677, 3.652, 5.777], [1.06, 7.851, 10.981], [9.096, 4.168, 10.209], [6.686, 10.005, 0.832], [5.489, 2.325, 6.987], [4.293, 5.06, 0.189], [10.637, 0.944, 2.13], [8.187, 2.509, 8.081], [4.123, 0.267, 7.984], [0.111, 0.93, 4.687], [2.196, 10.218, 6.34], [1.203, 5.368, 0.717], [5.849, 9.235, 3.371], [3.577, 8.286, 5.046], [2.166, 1.597, 3.205]], "Te": [[7.742, 9.195, 6.637], [11.08, 2.024, 6.246], [0.814, 5.237, 7.008], [10.983, 4.707, 10.812], [1.783, 8.489, 5.649], [7.295, 9.459, 10.065], [3.354, 0.016, 9.759], [8.599, 4.746, 6.863], [4.81, 3.592, 10.194], [9.305, 7.172, 4.032], [4.592, 6.919, 8.489]]}}, "run_times": ["melt and quench on the learned potential PET-MAD-S 1.6 (with VASP's single points, to correct its pressure), 6 runs (99 to 102 atoms): 5,411 to 10,144 s each on 4 vCPUs (Intel Xeon).", "r²SCAN+rVV10 relaxation in VASP, 6 runs (99 to 102 atoms): 263 to 749 s each on 16 vCPUs (AMD EPYC, Intel Xeon).", "r²SCAN response to a field in VASP, 4 runs (99 to 102 atoms): 736 to 3,347 s each on 16 vCPUs (AMD EPYC, Intel Xeon).", "r²SCAN+rVV10 force constants in VASP, 4 runs (99 to 102 atoms): 582 to 870 s each on 16 vCPUs (AMD EPYC, Intel Xeon).", "r²SCAN+rVV10 elastic constants in VASP, 6 runs (99 to 102 atoms): 529 to 1,197 s each on 16 vCPUs (AMD EPYC, Intel Xeon).", "HSE06 levels in VASP, 4 runs (99 to 102 atoms): 138 to 270 s each on 16 vCPUs (AMD EPYC, Intel Xeon).", "r²SCAN optical spectrum in VASP, 4 runs (99 to 102 atoms): 436 to 2,209 s each on 16 vCPUs (AMD EPYC, Intel Xeon).", "r²SCAN response to a field in VASP (again, by damped steps, as the Born charges had missed their sum rule) (102 atoms): 2,201 s on 16 vCPUs (AMD EPYC)."]}